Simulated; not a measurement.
{"material": "amorphous La₀.₆Dy₀.₄O₁.₅ on 4H-SiC", "family": "amorphous insulators on GaN and silicon carbide", "design": {"channel": "4H-SiC", "host": "La", "guest": "Dy", "share": 0.4, "nitrogen": 0}, "what": "one periodic stack of amorphous La₀.₆Dy₀.₄O₁.₅ and 4H-SiC(0001), with two interfaces", "formula": "Dy14La20C120H24O63Si120", "method": "Quenched from the melt with the learned potential PET-MAD, and partly relaxed in r²SCAN (our DFT code) with the channel's inner planes held. The barriers use this stack's line-up, HSE06 edges for the channel, and dielectric-dependent PBE0 edges for the vibrating glass. The channel is two mirrored halves, whose backs are capped with hydrogen and face each other across a gap.", "check_against_measurements": {"summary": "Barriers for holes were compared with 18 photoemission values from three groups, mostly of simple oxides on GaN. A change of insulator within one group's values was 0.63 eV off, against 1.03 eV for predicting no change, but among the metal oxides alone it was hardly better than predicting no change. Barriers for electrons failed the same check (1.6 eV off, no better than no change), and oxynitrides, the interface's own dipole and the other properties are unchecked.", "properties": {"barrier for holes": {"bar": "missed, with an error in a change of 0.63 eV, where 0.5 was allowed and predicting no change gives 1.03", "least_change_taken_as_resolved": "0.65 eV"}}, "failed": {"barrier for electrons": "an error in a change of 1.63 eV, against a bar of 0.50 and 1.60 for predicting no change"}}, "known_limit": "Against 12 measured cases on GaN and SiC, ten of this method's conduction edges were within about 0.8 eV, as often high as low. MgO's was about 3 eV too low, and that of an oxide of Al and Ti 1.5 eV too high. So a change in the barrier for electrons between insulators was no better than predicting none. Where our DFT code holds a lanthanide's 4f shell in the core, it uses pslibrary's PAW files with an added f projector. That projector was set by agreement with VASP, so a repeat in VASP isn't wholly independent.", "caveats": ["The learned potential treated Dy as Y. DFT has Dy with its 4f shell in the core, so the edges leave out any 4f levels.", "By our own rule, a cell is partly crystallised if its cations' strongest Bragg peak is over half a perfect crystal's. Glassy ones have 0.15 to 0.4 of it, and some lie between.", "The hybrid's gaps of these glasses can miss those of real films by about 2 eV either way. Silica's is 9.9 eV against a measured 8.9 (Afanas'ev and Stesmans, 2000), and MgO's barriers on GaN are 2.3 eV for holes and 0.1 for electrons, against a measured 1.2 and 2.8 (Supardan and colleagues, 2019)."], "caution": "Some of these results are doubtful; see the notes after them.", "quench_ps": 13.8, "partly_crystallised": false, "strongest_bragg_peak_of_the_cations": 0.453, "barriers_ev": {"electrons": 0.148, "holes": 1.984}, "r2scan_gap_at_one_k_point_ev": 1.062, "largest_force_left_ev_angstrom": 0.075, "structure_from_learned_potential": {"lattice_angstrom": [[9.228, 5.328, 0.0], [-9.228, 5.328, 0.0], [0.0, 0.0, 46.074]], "sites_fractional": [["Si", 0.0065, 0.5042, 0.5955], ["Si", 0.1699, 0.8342, 0.5947], ["Si", 0.9984, 0.0008, 0.5955], ["Si", 0.1628, 0.3338, 0.5952], ["Si", 0.3413, 0.6708, 0.5946], ["Si", 0.3299, 0.1665, 0.5962], ["Si", 0.4986, 0.5001, 0.5972], ["Si", 0.6729, 0.843, 0.5943], ["Si", 0.5021, 0.9988, 0.5946], ["Si", 0.6606, 0.3286, 0.5955], ["Si", 0.8336, 0.6672, 0.5872], ["Si", 0.8324, 0.1725, 0.5948], ["C", 0.1714, 0.6692, 0.5813], ["C", 0.334, 0.002, 0.5816], ["C", 0.165, 0.1662, 0.5818], ["C", 0.3344, 0.4999, 0.5818], ["C", 0.5043, 0.8353, 0.5801], ["C", 0.4975, 0.3343, 0.5823], ["C", 0.6659, 0.6681, 0.5821], ["C", 0.8373, 0.0063, 0.5808], ["C", 0.6652, 0.1679, 0.5805], ["C", 0.833, 0.4984, 0.5824], ["C", 0.0014, 0.8347, 0.5812], ["C", 0.9998, 0.3371, 0.5808], ["Si", 0.1681, 0.6669, 0.5403], ["Si", 0.3338, 0.0007, 0.5405], ["Si", 0.1663, 0.1668, 0.5406], ["Si", 0.3333, 0.4995, 0.5406], ["Si", 0.5007, 0.834, 0.5398], ["Si", 0.4986, 0.3329, 0.5408], ["Si", 0.6654, 0.6665, 0.5398], ["Si", 0.8342, 0.0019, 0.5401], ["Si", 0.666, 0.1665, 0.5401], ["Si", 0.8332, 0.4987, 0.5398], ["Si", 0.0008, 0.8343, 0.5394], ["Si", 0.0003, 0.3341, 0.5402], ["C", 0.1667, 0.5, 0.5266], ["C", 0.3333, 0.8333, 0.5266], ["C", 0.1667, 1.0, 0.5266], ["C", 0.3333, 0.3333, 0.5266], ["C", 0.5, 0.6667, 0.5266], ["C", 0.5, 0.1667, 0.5266], ["C", 0.6667, 0.5, 0.5266], ["C", 0.8333, 0.8333, 0.5266], ["C", 0.6667, 1.0, 0.5266], ["C", 0.8333, 0.3333, 0.5266], ["C", 0.0, 0.6667, 0.5266], ["C", 0.0, 0.1667, 0.5266], ["Si", 0.1667, 0.5, 0.4855], ["Si", 0.3333, 0.8333, 0.4855], ["Si", 0.1667, 1.0, 0.4855], ["Si", 0.3333, 0.3333, 0.4855], ["Si", 0.5, 0.6667, 0.4855], ["Si", 0.5, 0.1667, 0.4855], ["Si", 0.6667, 0.5, 0.4855], ["Si", 0.8333, 0.8333, 0.4855], ["Si", 0.6667, 1.0, 0.4855], ["Si", 0.8333, 0.3333, 0.4855], ["Si", 0.0, 0.6667, 0.4855], ["Si", 0.0, 0.1667, 0.4855], ["C", 0.1667, 0.6667, 0.4718], ["C", 0.3333, 0.0, 0.4718], ["C", 0.1667, 0.1667, 0.4718], ["C", 0.3333, 0.5, 0.4718], ["C", 0.5, 0.8333, 0.4718], ["C", 0.5, 0.3333, 0.4718], ["C", 0.6667, 0.6667, 0.4718], ["C", 0.8333, 0.0, 0.4718], ["C", 0.6667, 0.1667, 0.4718], ["C", 0.8333, 0.5, 0.4718], ["C", 0.0, 0.8333, 0.4718], ["C", 0.0, 0.3333, 0.4718], ["Si", 0.1667, 0.6667, 0.4308], ["Si", 0.3333, 0.0, 0.4308], ["Si", 0.1667, 0.1667, 0.4308], ["Si", 0.3333, 0.5, 0.4308], ["Si", 0.5, 0.8333, 0.4308], ["Si", 0.5, 0.3333, 0.4308], ["Si", 0.6667, 0.6667, 0.4308], ["Si", 0.8333, 0.0, 0.4308], ["Si", 0.6667, 0.1667, 0.4308], ["Si", 0.8333, 0.5, 0.4308], ["Si", 0.0, 0.8333, 0.4308], ["Si", 0.0, 0.3333, 0.4308], ["C", 1.0, 0.5, 0.4173], ["C", 0.1667, 0.8333, 0.4173], ["C", 0.0, 0.0, 0.4173], ["C", 0.1667, 0.3333, 0.4173], ["C", 0.3333, 0.6667, 0.4173], ["C", 0.3333, 0.1667, 0.4173], ["C", 0.5, 0.5, 0.4173], ["C", 0.6667, 0.8333, 0.4173], ["C", 0.5, 1.0, 0.4173], ["C", 0.6667, 0.3333, 0.4173], ["C", 0.8333, 0.6667, 0.4173], ["C", 0.8333, 0.1667, 0.4173], ["Si", 1.0, 0.5, 0.3762], ["Si", 0.1667, 0.8333, 0.3762], ["Si", 0.0, 0.0, 0.3762], ["Si", 0.1667, 0.3333, 0.3762], ["Si", 0.3333, 0.6667, 0.3762], ["Si", 0.3333, 0.1667, 0.3762], ["Si", 0.5, 0.5, 0.3762], ["Si", 0.6667, 0.8333, 0.3762], ["Si", 0.5, 1.0, 0.3762], ["Si", 0.6667, 0.3333, 0.3762], ["Si", 0.8333, 0.6667, 0.3762], ["Si", 0.8333, 0.1667, 0.3762], ["C", 0.1667, 0.6667, 0.3625], ["C", 0.3333, 0.0, 0.3625], ["C", 0.1667, 0.1667, 0.3625], ["C", 0.3333, 0.5, 0.3625], ["C", 0.5, 0.8333, 0.3625], ["C", 0.5, 0.3333, 0.3625], ["C", 0.6667, 0.6667, 0.3625], ["C", 0.8333, 0.0, 0.3625], ["C", 0.6667, 0.1667, 0.3625], ["C", 0.8333, 0.5, 0.3625], ["C", 0.0, 0.8333, 0.3625], ["C", 0.0, 0.3333, 0.3625], ["H", 0.1667, 0.6667, 0.3393], ["H", 0.3333, 0.0, 0.3393], ["H", 0.1667, 0.1667, 0.3393], ["H", 0.3333, 0.5, 0.3393], ["H", 0.5, 0.8333, 0.3393], ["H", 0.5, 0.3333, 0.3393], ["H", 0.6667, 0.6667, 0.3393], ["H", 0.8333, 0.0, 0.3393], ["H", 0.6667, 0.1667, 0.3393], ["H", 0.8333, 0.5, 0.3393], ["H", 0.0, 0.8333, 0.3393], ["H", 0.0, 0.3333, 0.3393], ["Si", 0.9996, 0.4971, 0.9971], ["Si", 0.1586, 0.8334, 0.9994], ["Si", 0.0013, 0.0091, 0.9999], ["Si", 0.1758, 0.3355, 0.9995], ["Si", 0.3342, 0.6674, 0.9987], ["Si", 0.3328, 0.163, 0.9991], ["Si", 0.5024, 0.5024, 0.0002], ["Si", 0.6738, 0.8362, 0.9997], ["Si", 0.4927, 0.9936, 0.0001], ["Si", 0.6639, 0.3305, 0.0012], ["Si", 0.8315, 0.6634, 0.9996], ["Si", 0.8241, 0.1626, 0.9997], ["C", 0.1652, 0.6663, 0.0116], ["C", 0.3286, 0.9961, 0.0136], ["C", 0.1702, 0.1684, 0.0139], ["C", 0.3359, 0.5035, 0.0135], ["C", 0.5017, 0.8315, 0.0129], ["C", 0.498, 0.3332, 0.0134], ["C", 0.6681, 0.667, 0.0136], ["C", 0.8334, 0.0029, 0.014], ["C", 0.6602, 0.1625, 0.0141], ["C", 0.8347, 0.4982, 0.0131], ["C", 0.9949, 0.8352, 0.0131], ["C", 0.0006, 0.3307, 0.0113], ["Si", 0.1663, 0.6664, 0.0538], ["Si", 0.3323, 0.9993, 0.0545], ["Si", 0.1674, 0.1669, 0.0546], ["Si", 0.3338, 0.5008, 0.0546], ["Si", 0.5003, 0.8328, 0.0543], ["Si", 0.4993, 0.3332, 0.0545], ["Si", 0.667, 0.6668, 0.0546], ["Si", 0.8333, 0.0006, 0.0547], ["Si", 0.6654, 0.1656, 0.0548], ["Si", 0.8342, 0.4999, 0.0543], ["Si", 0.999, 0.8338, 0.0543], ["Si", 0.0001, 0.333, 0.0536], ["C", 0.1667, 0.5, 0.0682], ["C", 0.3333, 0.8333, 0.0682], ["C", 0.1667, 1.0, 0.0682], ["C", 0.3333, 0.3333, 0.0682], ["C", 0.5, 0.6667, 0.0682], ["C", 0.5, 0.1667, 0.0682], ["C", 0.6667, 0.5, 0.0682], ["C", 0.8333, 0.8333, 0.0682], ["C", 0.6667, 1.0, 0.0682], ["C", 0.8333, 0.3333, 0.0682], ["C", 0.0, 0.6667, 0.0682], ["C", 0.0, 0.1667, 0.0682], ["Si", 0.1667, 0.5, 0.1093], ["Si", 0.3333, 0.8333, 0.1093], ["Si", 0.1667, 1.0, 0.1093], ["Si", 0.3333, 0.3333, 0.1093], ["Si", 0.5, 0.6667, 0.1093], ["Si", 0.5, 0.1667, 0.1093], ["Si", 0.6667, 0.5, 0.1093], ["Si", 0.8333, 0.8333, 0.1093], ["Si", 0.6667, 1.0, 0.1093], ["Si", 0.8333, 0.3333, 0.1093], ["Si", 0.0, 0.6667, 0.1093], ["Si", 0.0, 0.1667, 0.1093], ["C", 0.1667, 0.6667, 0.123], ["C", 0.3333, 0.0, 0.123], ["C", 0.1667, 0.1667, 0.123], ["C", 0.3333, 0.5, 0.123], ["C", 0.5, 0.8333, 0.123], ["C", 0.5, 0.3333, 0.123], ["C", 0.6667, 0.6667, 0.123], ["C", 0.8333, 0.0, 0.123], ["C", 0.6667, 0.1667, 0.123], ["C", 0.8333, 0.5, 0.123], ["C", 0.0, 0.8333, 0.123], ["C", 0.0, 0.3333, 0.123], ["Si", 0.1667, 0.6667, 0.164], ["Si", 0.3333, 0.0, 0.164], ["Si", 0.1667, 0.1667, 0.164], ["Si", 0.3333, 0.5, 0.164], ["Si", 0.5, 0.8333, 0.164], ["Si", 0.5, 0.3333, 0.164], ["Si", 0.6667, 0.6667, 0.164], ["Si", 0.8333, 0.0, 0.164], ["Si", 0.6667, 0.1667, 0.164], ["Si", 0.8333, 0.5, 0.164], ["Si", 0.0, 0.8333, 0.164], ["Si", 0.0, 0.3333, 0.164], ["C", 1.0, 0.5, 0.1775], ["C", 0.1667, 0.8333, 0.1775], ["C", 0.0, 0.0, 0.1775], ["C", 0.1667, 0.3333, 0.1775], ["C", 0.3333, 0.6667, 0.1775], ["C", 0.3333, 0.1667, 0.1775], ["C", 0.5, 0.5, 0.1775], ["C", 0.6667, 0.8333, 0.1775], ["C", 0.5, 1.0, 0.1775], ["C", 0.6667, 0.3333, 0.1775], ["C", 0.8333, 0.6667, 0.1775], ["C", 0.8333, 0.1667, 0.1775], ["Si", 1.0, 0.5, 0.2186], ["Si", 0.1667, 0.8333, 0.2186], ["Si", 0.0, 0.0, 0.2186], ["Si", 0.1667, 0.3333, 0.2186], ["Si", 0.3333, 0.6667, 0.2186], ["Si", 0.3333, 0.1667, 0.2186], ["Si", 0.5, 0.5, 0.2186], ["Si", 0.6667, 0.8333, 0.2186], ["Si", 0.5, 1.0, 0.2186], ["Si", 0.6667, 0.3333, 0.2186], ["Si", 0.8333, 0.6667, 0.2186], ["Si", 0.8333, 0.1667, 0.2186], ["C", 0.1667, 0.6667, 0.2323], ["C", 0.3333, 0.0, 0.2323], ["C", 0.1667, 0.1667, 0.2323], ["C", 0.3333, 0.5, 0.2323], ["C", 0.5, 0.8333, 0.2323], ["C", 0.5, 0.3333, 0.2323], ["C", 0.6667, 0.6667, 0.2323], ["C", 0.8333, 0.0, 0.2323], ["C", 0.6667, 0.1667, 0.2323], ["C", 0.8333, 0.5, 0.2323], ["C", 0.0, 0.8333, 0.2323], ["C", 0.0, 0.3333, 0.2323], ["H", 0.1667, 0.6667, 0.2555], ["H", 0.3333, 0.0, 0.2555], ["H", 0.1667, 0.1667, 0.2555], ["H", 0.3333, 0.5, 0.2555], ["H", 0.5, 0.8333, 0.2555], ["H", 0.5, 0.3333, 0.2555], ["H", 0.6667, 0.6667, 0.2555], ["H", 0.8333, 0.0, 0.2555], ["H", 0.6667, 0.1667, 0.2555], ["H", 0.8333, 0.5, 0.2555], ["H", 0.0, 0.8333, 0.2555], ["H", 0.0, 0.3333, 0.2555], ["O", 0.7148, 0.8773, 0.6884], ["O", 0.3721, 0.1326, 0.7447], ["Dy", 0.1622, 0.1361, 0.7358], ["O", 0.7996, 0.1531, 0.9642], ["La", 0.9986, 0.6456, 0.862], ["O", 0.3375, 0.5789, 0.6856], ["O", 0.3417, 0.6716, 0.9623], ["O", 0.8262, 0.2744, 0.9072], ["O", 0.9269, 0.0274, 0.9016], ["O", 0.5244, 0.9566, 0.9026], ["O", 0.8204, 0.2331, 0.7874], ["O", 0.9931, 0.68, 0.6835], ["La", 0.2037, 0.6796, 0.6652], ["O", 0.5037, 0.9916, 0.6295], ["O", 0.8277, 0.6524, 0.9638], ["La", 0.4028, 0.9399, 0.7331], ["O", 0.6161, 0.0714, 0.8406], ["Dy", 0.2806, 0.5168, 0.7347], ["O", 0.6064, 0.2567, 0.6944], ["Dy", 0.8141, 0.4441, 0.795], ["O", 0.6508, 0.3194, 0.6307], ["O", 0.0717, 0.2815, 0.7464], ["La", 0.3109, 0.5332, 0.8679], ["O", 0.3612, 0.6818, 0.6298], ["O", 0.9724, 0.8929, 0.7423], ["O", 0.3817, 0.1519, 0.8504], ["O", 0.4027, 0.4318, 0.8369], ["O", 0.8275, 0.1818, 0.6296], ["O", 0.0116, 0.5158, 0.6306], ["Dy", 0.57, 0.3803, 0.7317], ["O", 0.8492, 0.6238, 0.9002], ["O", 0.0941, 0.1008, 0.6866], ["O", 0.8115, 0.4274, 0.7425], ["La", 0.5734, 0.4074, 0.8676], ["O", 0.4746, 0.9775, 0.9646], ["Dy", 0.9448, 0.6646, 0.732], ["O", 0.3475, 0.3536, 0.7178], ["O", 0.9116, 0.263, 0.6863], ["O", 0.5614, 0.3055, 0.9124], ["Dy", 0.5477, 0.7044, 0.6606], ["La", 0.3887, 0.1628, 0.7977], ["O", 0.3355, 0.1576, 0.9638], ["La", 0.509, 0.589, 0.7972], ["La", 0.8338, 0.2266, 0.7343], ["O", 0.0316, 0.493, 0.8227], ["Dy", 0.8737, 0.0644, 0.662], ["O", 0.5754, 0.3934, 0.7813], ["O", 0.4158, 0.7372, 0.8291], ["O", 0.9597, 0.1, 0.8377], ["O", 0.49, 0.5583, 0.8995], ["La", 0.3846, 0.9297, 0.8587], ["O", 0.5069, 0.5123, 0.964], ["Dy", 0.8141, 0.4772, 0.9353], ["O", 0.2042, 0.3434, 0.9642], ["La", 0.2786, 0.8182, 0.9303], ["O", 0.1373, 0.8468, 0.8313], ["La", 0.1428, 0.0895, 0.8693], ["O", 0.1636, 0.8323, 0.6298], ["O", 0.1519, 0.3291, 0.6301], ["O", 0.4967, 0.6605, 0.7491], ["O", 0.9953, 0.4895, 0.9611], ["O", 0.7678, 0.5204, 0.8362], ["Dy", 0.3818, 0.3266, 0.9344], ["O", 0.2176, 0.2913, 0.8989], ["O", 0.9701, 0.6687, 0.7806], ["Dy", 0.7162, 0.8098, 0.7345], ["O", 0.4035, 0.9479, 0.7854], ["O", 0.2035, 0.6914, 0.7374], ["O", 0.1519, 0.9087, 0.898], ["O", 0.6932, 0.8383, 0.9642], ["O", 0.2631, 0.5067, 0.7839], ["La", 0.8293, 0.402, 0.6665], ["O", 0.3258, 0.1669, 0.6323], ["La", 0.0047, 0.2381, 0.9354], ["La", 0.7866, 0.0941, 0.8727], ["O", 0.7341, 0.8217, 0.7873], ["O", 0.0041, 0.0343, 0.9647], ["O", 0.1375, 0.8339, 0.964], ["O", 0.2218, 0.678, 0.8856], ["La", 0.9726, 0.8806, 0.7966], ["O", 0.6885, 0.8547, 0.6291], ["O", 0.6442, 0.9904, 0.7444], ["O", 0.1594, 0.1236, 0.7863], ["La", 0.0619, 0.2909, 0.8003], ["O", 0.992, 0.9853, 0.6309], ["O", 0.5032, 0.5104, 0.6329], ["Dy", 0.088, 0.91, 0.6663], ["La", 0.209, 0.6947, 0.795], ["La", 0.9512, 0.8548, 0.9315], ["O", 0.6594, 0.3232, 0.9659], ["Dy", 0.4712, 0.1209, 0.6587], ["O", 0.7183, 0.6116, 0.7208], ["La", 0.2845, 0.3329, 0.6672], ["Dy", 0.525, 0.6906, 0.9383], ["O", 0.2978, 0.9383, 0.6842], ["La", 0.6366, 0.9785, 0.797], ["Dy", 0.6168, 0.1438, 0.9348]]}, "structure_after_r2scan": {"lattice_angstrom": [[9.228, 5.328, 0.0], [-9.228, 5.328, 0.0], [0.0, 0.0, 46.074]], "sites_fractional": [["Si", 0.0061, 0.5031, 0.5954], ["Si", 0.1691, 0.833, 0.5949], ["Si", 0.9982, 0.9992, 0.5957], ["Si", 0.162, 0.3325, 0.5953], ["Si", 0.3406, 0.6693, 0.5947], ["Si", 0.3299, 0.166, 0.5963], ["Si", 0.4979, 0.4984, 0.5971], ["Si", 0.6723, 0.8415, 0.5945], ["Si", 0.5016, 0.9973, 0.595], ["Si", 0.6596, 0.3271, 0.5957], ["Si", 0.8331, 0.6662, 0.5873], ["Si", 0.8319, 0.1713, 0.5952], ["C", 0.171, 0.6684, 0.5814], ["C", 0.3338, 0.0012, 0.5819], ["C", 0.1648, 0.1653, 0.582], ["C", 0.3335, 0.4987, 0.5819], ["C", 0.5037, 0.8342, 0.5804], ["C", 0.4974, 0.3333, 0.5823], ["C", 0.6654, 0.667, 0.5821], ["C", 0.8368, 0.0051, 0.5811], ["C", 0.6648, 0.1664, 0.5808], ["C", 0.8322, 0.4974, 0.5825], ["C", 0.001, 0.8335, 0.5811], ["C", 0.9991, 0.3356, 0.5809], ["Si", 0.1682, 0.6668, 0.5404], ["Si", 0.3339, 0.0005, 0.5407], ["Si", 0.1662, 0.1666, 0.5408], ["Si", 0.3331, 0.4992, 0.5408], ["Si", 0.5007, 0.834, 0.54], ["Si", 0.4985, 0.3326, 0.5409], ["Si", 0.6654, 0.6664, 0.5398], ["Si", 0.8342, 0.0019, 0.5403], ["Si", 0.6658, 0.1662, 0.5403], ["Si", 0.833, 0.4985, 0.5398], ["Si", 0.0008, 0.8341, 0.5394], ["Si", 0.0002, 0.3338, 0.5403], ["C", 0.1667, 0.5, 0.5266], ["C", 0.3333, 0.8333, 0.5266], ["C", 0.1667, 1.0, 0.5266], ["C", 0.3333, 0.3333, 0.5266], ["C", 0.5, 0.6667, 0.5266], ["C", 0.5, 0.1667, 0.5266], ["C", 0.6667, 0.5, 0.5266], ["C", 0.8333, 0.8333, 0.5266], ["C", 0.6667, 1.0, 0.5266], ["C", 0.8333, 0.3333, 0.5266], ["C", 0.0, 0.6667, 0.5266], ["C", 0.0, 0.1667, 0.5266], ["Si", 0.1667, 0.5, 0.4855], ["Si", 0.3333, 0.8333, 0.4855], ["Si", 0.1667, 1.0, 0.4855], ["Si", 0.3333, 0.3333, 0.4855], ["Si", 0.5, 0.6667, 0.4855], ["Si", 0.5, 0.1667, 0.4855], ["Si", 0.6667, 0.5, 0.4855], ["Si", 0.8333, 0.8333, 0.4855], ["Si", 0.6667, 1.0, 0.4855], ["Si", 0.8333, 0.3333, 0.4855], ["Si", 0.0, 0.6667, 0.4855], ["Si", 0.0, 0.1667, 0.4855], ["C", 0.1667, 0.6667, 0.4718], ["C", 0.3333, 0.0, 0.4718], ["C", 0.1667, 0.1667, 0.4718], ["C", 0.3333, 0.5, 0.4718], ["C", 0.5, 0.8333, 0.4718], ["C", 0.5, 0.3333, 0.4718], ["C", 0.6667, 0.6667, 0.4718], ["C", 0.8333, 0.0, 0.4718], ["C", 0.6667, 0.1667, 0.4718], ["C", 0.8333, 0.5, 0.4718], ["C", 0.0, 0.8333, 0.4718], ["C", 0.0, 0.3333, 0.4718], ["Si", 0.1667, 0.6667, 0.4308], ["Si", 0.3333, 0.0, 0.4308], ["Si", 0.1667, 0.1667, 0.4308], ["Si", 0.3333, 0.5, 0.4308], ["Si", 0.5, 0.8333, 0.4308], ["Si", 0.5, 0.3333, 0.4308], ["Si", 0.6667, 0.6667, 0.4308], ["Si", 0.8333, 0.0, 0.4308], ["Si", 0.6667, 0.1667, 0.4308], ["Si", 0.8333, 0.5, 0.4308], ["Si", 0.0, 0.8333, 0.4308], ["Si", 0.0, 0.3333, 0.4308], ["C", 1.0, 0.5, 0.4173], ["C", 0.1667, 0.8333, 0.4173], ["C", 0.0, 0.0, 0.4173], ["C", 0.1667, 0.3333, 0.4173], ["C", 0.3333, 0.6667, 0.4173], ["C", 0.3333, 0.1667, 0.4173], ["C", 0.5, 0.5, 0.4173], ["C", 0.6667, 0.8333, 0.4173], ["C", 0.5, 1.0, 0.4173], ["C", 0.6667, 0.3333, 0.4173], ["C", 0.8333, 0.6667, 0.4173], ["C", 0.8333, 0.1667, 0.4173], ["Si", 1.0, 0.5, 0.3762], ["Si", 0.1667, 0.8333, 0.3762], ["Si", 0.0, 0.0, 0.3762], ["Si", 0.1667, 0.3333, 0.3762], ["Si", 0.3333, 0.6667, 0.3762], ["Si", 0.3333, 0.1667, 0.3762], ["Si", 0.5, 0.5, 0.3762], ["Si", 0.6667, 0.8333, 0.3762], ["Si", 0.5, 1.0, 0.3762], ["Si", 0.6667, 0.3333, 0.3762], ["Si", 0.8333, 0.6667, 0.3762], ["Si", 0.8333, 0.1667, 0.3762], ["C", 0.1667, 0.6667, 0.3625], ["C", 0.3333, 0.0, 0.3625], ["C", 0.1667, 0.1667, 0.3625], ["C", 0.3333, 0.5, 0.3625], ["C", 0.5, 0.8333, 0.3625], ["C", 0.5, 0.3333, 0.3625], ["C", 0.6667, 0.6667, 0.3625], ["C", 0.8333, 0.0, 0.3625], ["C", 0.6667, 0.1667, 0.3625], ["C", 0.8333, 0.5, 0.3625], ["C", 0.0, 0.8333, 0.3625], ["C", 0.0, 0.3333, 0.3625], ["H", 0.1667, 0.6667, 0.3393], ["H", 0.3333, 0.0, 0.3393], ["H", 0.1667, 0.1667, 0.3393], ["H", 0.3333, 0.5, 0.3393], ["H", 0.5, 0.8333, 0.3393], ["H", 0.5, 0.3333, 0.3393], ["H", 0.6667, 0.6667, 0.3393], ["H", 0.8333, 0.0, 0.3393], ["H", 0.6667, 0.1667, 0.3393], ["H", 0.8333, 0.5, 0.3393], ["H", 0.0, 0.8333, 0.3393], ["H", 0.0, 0.3333, 0.3393], ["Si", 0.0008, 0.4967, 0.9977], ["Si", 0.1598, 0.8329, 0.9999], ["Si", 0.0011, 0.0076, 0.0003], ["Si", 0.1755, 0.3345, 0.9998], ["Si", 0.3347, 0.6667, 0.9992], ["Si", 0.3329, 0.1628, 0.9996], ["Si", 0.5021, 0.502, 0.0005], ["Si", 0.674, 0.8353, 1.0], ["Si", 0.4932, 0.9933, 0.0003], ["Si", 0.6637, 0.3298, 0.0012], ["Si", 0.8314, 0.6622, 0.9998], ["Si", 0.8247, 0.1624, 1.0], ["C", 0.1659, 0.6661, 0.012], ["C", 0.3293, 0.996, 0.0138], ["C", 0.1699, 0.1675, 0.0141], ["C", 0.3356, 0.5025, 0.0137], ["C", 0.5023, 0.8314, 0.013], ["C", 0.4985, 0.3332, 0.0135], ["C", 0.6681, 0.6661, 0.0138], ["C", 0.8334, 0.0022, 0.0142], ["C", 0.6605, 0.1623, 0.0142], ["C", 0.8347, 0.4972, 0.0132], ["C", 0.9953, 0.8341, 0.0132], ["C", 0.0009, 0.3302, 0.0116], ["Si", 0.1665, 0.6663, 0.0539], ["Si", 0.3324, 0.9993, 0.0546], ["Si", 0.1673, 0.1668, 0.0547], ["Si", 0.3337, 0.5006, 0.0546], ["Si", 0.5005, 0.8328, 0.0543], ["Si", 0.4994, 0.3333, 0.0545], ["Si", 0.667, 0.6665, 0.0546], ["Si", 0.8332, 0.0004, 0.0548], ["Si", 0.6653, 0.1655, 0.0548], ["Si", 0.834, 0.4997, 0.0543], ["Si", 0.9989, 0.8336, 0.0544], ["Si", 0.0002, 0.3327, 0.0538], ["C", 0.1667, 0.5, 0.0682], ["C", 0.3333, 0.8333, 0.0682], ["C", 0.1667, 1.0, 0.0682], ["C", 0.3333, 0.3333, 0.0682], ["C", 0.5, 0.6667, 0.0682], ["C", 0.5, 0.1667, 0.0682], ["C", 0.6667, 0.5, 0.0682], ["C", 0.8333, 0.8333, 0.0682], ["C", 0.6667, 1.0, 0.0682], ["C", 0.8333, 0.3333, 0.0682], ["C", 0.0, 0.6667, 0.0682], ["C", 0.0, 0.1667, 0.0682], ["Si", 0.1667, 0.5, 0.1093], ["Si", 0.3333, 0.8333, 0.1093], ["Si", 0.1667, 1.0, 0.1093], ["Si", 0.3333, 0.3333, 0.1093], ["Si", 0.5, 0.6667, 0.1093], ["Si", 0.5, 0.1667, 0.1093], ["Si", 0.6667, 0.5, 0.1093], ["Si", 0.8333, 0.8333, 0.1093], ["Si", 0.6667, 1.0, 0.1093], ["Si", 0.8333, 0.3333, 0.1093], ["Si", 0.0, 0.6667, 0.1093], ["Si", 0.0, 0.1667, 0.1093], ["C", 0.1667, 0.6667, 0.123], ["C", 0.3333, 0.0, 0.123], ["C", 0.1667, 0.1667, 0.123], ["C", 0.3333, 0.5, 0.123], ["C", 0.5, 0.8333, 0.123], ["C", 0.5, 0.3333, 0.123], ["C", 0.6667, 0.6667, 0.123], ["C", 0.8333, 0.0, 0.123], ["C", 0.6667, 0.1667, 0.123], ["C", 0.8333, 0.5, 0.123], ["C", 0.0, 0.8333, 0.123], ["C", 0.0, 0.3333, 0.123], ["Si", 0.1667, 0.6667, 0.164], ["Si", 0.3333, 0.0, 0.164], ["Si", 0.1667, 0.1667, 0.164], ["Si", 0.3333, 0.5, 0.164], ["Si", 0.5, 0.8333, 0.164], ["Si", 0.5, 0.3333, 0.164], ["Si", 0.6667, 0.6667, 0.164], ["Si", 0.8333, 0.0, 0.164], ["Si", 0.6667, 0.1667, 0.164], ["Si", 0.8333, 0.5, 0.164], ["Si", 0.0, 0.8333, 0.164], ["Si", 0.0, 0.3333, 0.164], ["C", 1.0, 0.5, 0.1775], ["C", 0.1667, 0.8333, 0.1775], ["C", 0.0, 0.0, 0.1775], ["C", 0.1667, 0.3333, 0.1775], ["C", 0.3333, 0.6667, 0.1775], ["C", 0.3333, 0.1667, 0.1775], ["C", 0.5, 0.5, 0.1775], ["C", 0.6667, 0.8333, 0.1775], ["C", 0.5, 1.0, 0.1775], ["C", 0.6667, 0.3333, 0.1775], ["C", 0.8333, 0.6667, 0.1775], ["C", 0.8333, 0.1667, 0.1775], ["Si", 1.0, 0.5, 0.2186], ["Si", 0.1667, 0.8333, 0.2186], ["Si", 0.0, 0.0, 0.2186], ["Si", 0.1667, 0.3333, 0.2186], ["Si", 0.3333, 0.6667, 0.2186], ["Si", 0.3333, 0.1667, 0.2186], ["Si", 0.5, 0.5, 0.2186], ["Si", 0.6667, 0.8333, 0.2186], ["Si", 0.5, 1.0, 0.2186], ["Si", 0.6667, 0.3333, 0.2186], ["Si", 0.8333, 0.6667, 0.2186], ["Si", 0.8333, 0.1667, 0.2186], ["C", 0.1667, 0.6667, 0.2323], ["C", 0.3333, 0.0, 0.2323], ["C", 0.1667, 0.1667, 0.2323], ["C", 0.3333, 0.5, 0.2323], ["C", 0.5, 0.8333, 0.2323], ["C", 0.5, 0.3333, 0.2323], ["C", 0.6667, 0.6667, 0.2323], ["C", 0.8333, 0.0, 0.2323], ["C", 0.6667, 0.1667, 0.2323], ["C", 0.8333, 0.5, 0.2323], ["C", 0.0, 0.8333, 0.2323], ["C", 0.0, 0.3333, 0.2323], ["H", 0.1667, 0.6667, 0.2555], ["H", 0.3333, 0.0, 0.2555], ["H", 0.1667, 0.1667, 0.2555], ["H", 0.3333, 0.5, 0.2555], ["H", 0.5, 0.8333, 0.2555], ["H", 0.5, 0.3333, 0.2555], ["H", 0.6667, 0.6667, 0.2555], ["H", 0.8333, 0.0, 0.2555], ["H", 0.6667, 0.1667, 0.2555], ["H", 0.8333, 0.5, 0.2555], ["H", 0.0, 0.8333, 0.2555], ["H", 0.0, 0.3333, 0.2555], ["O", 0.7117, 0.8679, 0.6886], ["O", 0.3693, 0.1256, 0.7449], ["Dy", 0.1589, 0.1271, 0.7354], ["O", 0.801, 0.1542, 0.9645], ["La", 0.9961, 0.6336, 0.8619], ["O", 0.333, 0.5735, 0.6859], ["O", 0.3434, 0.6704, 0.9628], ["O", 0.8298, 0.2694, 0.9074], ["O", 0.9282, 0.02, 0.9017], ["O", 0.5211, 0.9477, 0.9034], ["O", 0.8178, 0.2219, 0.7874], ["O", 0.9893, 0.6701, 0.6836], ["La", 0.202, 0.6759, 0.6647], ["O", 0.5035, 0.9888, 0.63], ["O", 0.828, 0.6491, 0.964], ["La", 0.3989, 0.9331, 0.7329], ["O", 0.6168, 0.0592, 0.841], ["Dy", 0.277, 0.5073, 0.7344], ["O", 0.6079, 0.2429, 0.6954], ["Dy", 0.8125, 0.4328, 0.7951], ["O", 0.6479, 0.3164, 0.631], ["O", 0.069, 0.271, 0.7463], ["La", 0.3066, 0.519, 0.8689], ["O", 0.3614, 0.6793, 0.63], ["O", 0.9692, 0.8815, 0.7423], ["O", 0.3853, 0.1433, 0.8506], ["O", 0.3917, 0.4139, 0.8364], ["O", 0.8266, 0.1794, 0.6302], ["O", 0.0113, 0.514, 0.6306], ["Dy", 0.5685, 0.3697, 0.7318], ["O", 0.8628, 0.6254, 0.9012], ["O", 0.0898, 0.0919, 0.6868], ["O", 0.8108, 0.4186, 0.743], ["La", 0.5671, 0.392, 0.8674], ["O", 0.4753, 0.9771, 0.9648], ["Dy", 0.9419, 0.6546, 0.7321], ["O", 0.3456, 0.3446, 0.7176], ["O", 0.9128, 0.2517, 0.6866], ["O", 0.5617, 0.3007, 0.9126], ["Dy", 0.5429, 0.6979, 0.66], ["La", 0.3842, 0.1546, 0.7978], ["O", 0.3365, 0.1589, 0.9644], ["La", 0.5031, 0.5769, 0.7972], ["La", 0.8287, 0.2156, 0.734], ["O", 0.0302, 0.4818, 0.8225], ["Dy", 0.8704, 0.0537, 0.6615], ["O", 0.5748, 0.3814, 0.7814], ["O", 0.4186, 0.729, 0.8275], ["O", 0.9657, 0.0972, 0.8384], ["O", 0.4909, 0.5552, 0.8996], ["La", 0.3863, 0.9202, 0.8592], ["O", 0.5061, 0.5132, 0.9643], ["Dy", 0.8192, 0.4746, 0.9362], ["O", 0.2038, 0.3414, 0.9644], ["La", 0.2786, 0.8133, 0.9309], ["O", 0.1289, 0.8413, 0.8324], ["La", 0.1457, 0.0817, 0.8695], ["O", 0.1614, 0.8302, 0.63], ["O", 0.1485, 0.3266, 0.6303], ["O", 0.4939, 0.6464, 0.7489], ["O", 0.9982, 0.4897, 0.9618], ["O", 0.7648, 0.5018, 0.8372], ["Dy", 0.3852, 0.327, 0.9351], ["O", 0.2196, 0.2872, 0.8992], ["O", 0.9665, 0.6577, 0.7811], ["Dy", 0.7127, 0.7988, 0.7345], ["O", 0.3977, 0.9395, 0.7858], ["O", 0.2036, 0.6849, 0.7383], ["O", 0.1616, 0.9121, 0.8993], ["O", 0.6939, 0.8357, 0.9645], ["O", 0.2597, 0.497, 0.7835], ["La", 0.8304, 0.3867, 0.6653], ["O", 0.3259, 0.1667, 0.6326], ["La", 0.0052, 0.2291, 0.9359], ["La", 0.7923, 0.0905, 0.8726], ["O", 0.7305, 0.8109, 0.7879], ["O", 0.0036, 0.0315, 0.9651], ["O", 0.1395, 0.832, 0.9644], ["O", 0.2214, 0.6707, 0.8851], ["La", 0.9699, 0.8705, 0.7962], ["O", 0.6881, 0.8514, 0.6295], ["O", 0.6385, 0.9789, 0.7442], ["O", 0.1546, 0.1124, 0.7861], ["La", 0.0592, 0.2807, 0.8001], ["O", 0.9913, 0.9813, 0.631], ["O", 0.5022, 0.5077, 0.633], ["Dy", 0.0826, 0.9007, 0.6667], ["La", 0.2073, 0.6847, 0.7947], ["La", 0.9551, 0.8513, 0.9323], ["O", 0.6584, 0.3213, 0.9659], ["Dy", 0.4683, 0.1176, 0.6586], ["O", 0.7163, 0.6014, 0.7218], ["La", 0.2781, 0.3262, 0.667], ["Dy", 0.5258, 0.6919, 0.9384], ["O", 0.2939, 0.9326, 0.6841], ["La", 0.6307, 0.9665, 0.7969], ["Dy", 0.6188, 0.1406, 0.9348]]}, "definitions": "The barrier for holes is the channel's valence edge less the insulator's, and that for electrons is the insulator's conduction edge less the channel's. By our own rule, the glass's valence edge passes over one filled level for every 20 anions, which in oxides usually puts it 0.2 to 0.7 eV under the highest, and with nitrogen can put it further. Its conduction edge passes over up to as many empty levels that are spread over fewer than ten atoms.", "notes_on_the_results": {"caveats": ["Half or more of this design's stacks partly crystallised, so its mean barriers aren't those of a wholly amorphous insulator."]}, "run_times": ["r²SCAN and HSE06 on the channel's crystal in our DFT code (8 atoms): 8 s on 16 vCPUs (Intel Xeon).", "melt, quench and vibrations of the glass with PET-MAD, 6 runs (95 atoms): 2,248 to 2,286 s each on 4 vCPUs (AMD EPYC).", "r²SCAN relaxation of the glass in our DFT code, 6 runs (95 atoms): 242 to 998 s each on 16 vCPUs (AMD EPYC, Intel Xeon).", "levels of the glass in our DFT code, once with HSE06 and twice with dielectric-dependent PBE0, 6 runs (95 atoms): 350 to 431 s each on 16 vCPUs (AMD EPYC, Intel Xeon).", "melt and quench of the insulator on the channel with PET-MAD, 10 runs (265 atoms): 648 to 1,940 s each on 16 vCPUs (AMD EPYC, Intel Xeon).", "r²SCAN relaxation of the stack in our DFT code, 10 runs (361 atoms): 210 to 653 s each on 16 vCPUs (AMD EPYC, Intel Xeon)."]}